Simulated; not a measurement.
{"formula": "BaSn2S3", "space_group": "Pm", "property": "refractive index and optical absorption", "method": {"name": "r²SCAN+rVV10 by independent particles, moved to HSE06's gap, without excitons, local fields, phonons or spin–orbit coupling", "program": "dft", "known_error": "In our tests on 54 crystals with direct gaps over 1.2 eV, it missed the refractive index measured below the gap by 3% on average, while Abbe numbers were about a quarter too high, and absorption near the edge was often only half the measured."}, "notes": ["The onsets share the error of HSE06's gap. In our tests on 150 semiconductors to which it gave 1 to 4 eV, HSE06 missed the measured gap by 0.3 eV on average, and was up to about 1 eV too narrow in ionic ones.", "Coordinates of k are in the reciprocal axes of the conventional cell."], "caution": "Some of these results are doubtful; see the notes after them.", "values": {"refractive_index_at_long_wavelengths": 3.04, "electronic_permittivity": 9.23, "refractive_index_at_589_nm": 3.67, "refractive_index_at_589_nm_by_polarisation": {"at 14° from c": 3.25, "at 14° from a": 3.5, "along b": 4.21}, "birefringence_at_long_wavelengths": 0.287, "birefringence_at_589_nm": 0.957, "abbe_number": null, "onset_of_direct_absorption_at_1_per_μm_eV": 1.36, "onset_above_band_gap_eV": 0.14, "onset_of_direct_absorption_at_10_per_μm_eV": 2.12, "direct_absorption_at_589_nm_per_μm": 9.5, "efficiency_of_an_ideal_solar_cell_0.5_μm_thick_by_direct_absorption_percent": 28.6}, "structure": {"cell": {"a": 11.63, "b": 4.198, "c": 13.129, "beta": 90.43}, "sites": [["Ba", "1a", 0, 0, 0], ["Ba", "1a", -0.0002, 0, 0.6709], ["Ba", "1a", 0.0075, 0, 0.3323], ["Ba", "1a", 0.5071, 0, 0.4446], ["Sn", "1a", 0.5109, 0, 0.76], ["Sn", "1a", 0.4917, 0, 0.0986], ["Sn", "1b", 0.2387, 0.5, 0.6049], ["Sn", "1b", 0.2464, 0.5, 0.9254], ["Sn", "1b", 0.2487, 0.5, 0.254], ["Sn", "1b", 0.7201, 0.5, 0.8609], ["Sn", "1b", 0.7299, 0.5, 0.1899], ["Sn", "1b", 0.7385, 0.5, 0.5129], ["S", "1a", 0.2368, 0, 0.482], ["S", "1a", 0.2475, 0, 0.1278], ["S", "1a", 0.256, 0, 0.8001], ["S", "1a", 0.7211, 0, 0.6384], ["S", "1a", 0.7266, 0, 0.9836], ["S", "1a", 0.7379, 0, 0.3176], ["S", "1b", 0.4546, 0.5, 0.6308], ["S", "1b", 0.4553, 0.5, 0.9653], ["S", "1b", 0.4564, 0.5, 0.2767], ["S", "1b", 0.9365, 0.5, 0.8333], ["S", "1b", 0.9482, 0.5, 0.1666], ["S", "1b", 0.9497, 0.5, 0.5022]], "relaxed_in": "r²SCAN+rVV10", "starting_structure": "a calculated one from the Alexandria database"}, "ground_state": {"method": "r²SCAN+rVV10", "program": "dft", "energy_above_hull_meV_per_atom": 53, "magnetic_order": "none"}, "notes_on_the_results": {"notes": ["Every transition is moved up by 0.24 eV, which makes the least direct gap 1.22 eV, as in HSE06. That is also its band gap.", "The transition across r²SCAN+rVV10's least direct gap, at the zone-boundary point k = (0, 0, 0.5), is weak: its Kane energy 2|p|²/m is 0.84 eV, as a mean over polarisations. The first transition at that point whose mean Kane energy is 1 eV or more lies 0.75 eV higher.", "Some polarisation reaches 1 per μm at 1.24 eV, and at 1.67 eV all of them do, a spread of 0.43 eV. The first polarisation lies at 18° from c and the last at 10° from a, 83° apart.", "Up to 8 eV, the mean ε₂, smoothed by 0.1 eV, has a peak of 11 at 4.3 eV.", "Light of 589 nm lies above the direct gap, so the index there is the real part of a complex one, which we haven't tested and which can change fast with the wavelength. The mean index rises by 0.1934 from 656 to 486 nm, for an Abbe number of 13.8, which doesn't count, since the crystal absorbs at or near those wavelengths.", "Sunlight (AM1.5G) offers 39.1 mA/cm² above the band gap of 1.22 eV, of which a film 500 nm thick on a mirror, with no reflection at its front, absorbs 33.8. With only the radiative loss of a perfect absorber with that gap, a film's efficiency would be 28.6%.", "The remaining notes are on the crystal's structure and ground state.", "The crystal lies 53 meV per atom above another structure of this formula, a measured one (COD 2106925) in space group P2_1/m.", "At its size, the gap in r²SCAN+rVV10 is typically 20 to 40% too narrow, by our tests, and can be under half the real one."]}, "run_times": {"this_property": ["HSE06 single point with band energies (24 atoms, 24 k-points, bands at 3 k-points): 45 s on 32 vCPUs (AMD EPYC).", "r²SCAN+rVV10 single point with independent-particle optics (24 atoms, 56 k-points, 28-point k-mesh for the optics, 247 bands, k·p interpolation between the k-points): 51 s on 16 vCPUs (AMD EPYC).", "r²SCAN+rVV10 single point with independent-particle optics (24 atoms, 56 k-points, 1 k-point for the optics, 57 empty bands): 45 s on 16 vCPUs (AMD EPYC).", "Together these used 50 vCPU-minutes."]}}